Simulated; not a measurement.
{"formula": "MgMnCl6", "space_group": "C2", "property": "electric field gradients and quadrupole couplings", "method": {"name": "r²SCAN+U+rVV10 (U = 1.7 eV on Mn)", "program": "dft", "known_error": "In our tests on 74 crystals, none a known magnet or with a U, 83 quadrupole couplings lay typically 10% from the measured ones, but small ones can be far off, and in four salts with nearly degenerate d orbitals Fe's Mössbauer splittings were mostly 1.6 to 3 times too large."}, "notes": ["The gradients are for atoms at rest. Vzz is the tensor's principal value of largest size. A coupling is the size of eQVzz/h, for the isotope's tabulated quadrupole moment Q (Stone, IAEA, INDC(NDS)-0833, 2021). A site's number counts its element's sites in the structure's order.", "The gradients are those of the magnetic state, whose order, uneven filling of the orbitals or slight distortion can give a site a gradient or an asymmetry that the structure's symmetry forbids. Where it makes a site's atoms differ, the largest is given. An NQR line leaves out the hyperfine field of that order, which would split it.", "The remaining notes are on the crystal's structure and ground state.", "In our tests on five chlorides and bromides, the gap in r²SCAN with a U was up to 1.5 eV too narrow.", "r²SCAN+U+rVV10 can choose the wrong magnetic order, or give one to a crystal that really has none."], "values": {"sites": {"Mg": {"Vzz_1e21_V_per_m2": 0.31, "asymmetry": 0.41, "isotope": "25Mg", "quadrupole_coupling_size_MHz": 1.51, "highest_NQR_line_MHz": 0.439}, "Mn": {"Vzz_1e21_V_per_m2": -0.47, "asymmetry": 0.24, "isotope": "55Mn", "quadrupole_coupling_size_MHz": 3.77, "highest_NQR_line_MHz": 1.12}, "Cl1": {"Vzz_1e21_V_per_m2": 18.7, "asymmetry": 0.43, "Vzz_axis": "towards a neighbouring Mn", "isotope": "35Cl", "quadrupole_coupling_size_MHz": 36.9, "highest_NQR_line_MHz": 19.0}, "Cl2": {"Vzz_1e21_V_per_m2": 18.7, "asymmetry": 0.42, "Vzz_axis": "towards a neighbouring Mn", "isotope": "35Cl", "quadrupole_coupling_size_MHz": 37.0, "highest_NQR_line_MHz": 19.0}, "Cl3": {"Vzz_1e21_V_per_m2": 18.8, "asymmetry": 0.42, "Vzz_axis": "towards a neighbouring Mn", "isotope": "35Cl", "quadrupole_coupling_size_MHz": 37.2, "highest_NQR_line_MHz": 19.1}}}, "structure": {"cell": {"a": 6.095, "b": 10.524, "c": 6.076, "beta": 109.06}, "sites": [["Mg", "2a", 0, 0, 0], ["Mn", "2a", 0, 0.3331, 0], ["Cl", "4c", 0.2207, 0.1777, 0.236], ["Cl", "4c", 0.2348, 0.4844, 0.234], ["Cl", "4c", 0.2319, 0.337, 0.7702]], "relaxed_in": "r²SCAN+U+rVV10 (U = 1.7 eV on Mn)", "starting_structure": "a guess, made by putting other elements into another crystal's structure, and relaxing or resizing it with learned potentials"}, "ground_state": {"method": "r²SCAN+U+rVV10", "program": "dft", "energy_above_hull_meV_per_atom": 13, "magnetic_order": "ferromagnetic"}, "notes_on_the_results": {"notes": ["By Löwdin's projections, Cl1's p orbital along the axis of Vzz holds 1.62 electrons, and the two across it 1.93 each on average; Cl2's p orbital along the axis of Vzz holds 1.62 electrons, and the two across it 1.93 each on average; Cl3's p orbital along the axis of Vzz holds 1.62 electrons, and the two across it 1.93 each on average. These counts move charge from anions to cations, so they compare only between sites with like neighbours, and to about 0.03 electron. In our tests such counts followed large changes of a gradient, but not always those of about 10%."]}, "run_times": {"this_property": ["r²SCAN+U+rVV10 single point with electric field gradients (8 atoms, 288 k-points, spin-polarised): 47 s on 16 vCPUs (Intel Xeon).", "r²SCAN+U+rVV10 single point (8 atoms, 288 k-points, spin-polarised): 30 s on 16 vCPUs (Intel Xeon).", "Together these used 21 vCPU-minutes."]}}